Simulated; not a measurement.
{"formula": "Ni3P", "space_group": "I-4", "property": "the elastic constants, and the bulk, shear and Young's moduli", "method": {"name": "small strains, starting from the crystal as relaxed in LDA", "program": "our DFT code", "run_in": "LDA", "as_run": ["Our DFT code strained the relaxed crystal, in LDA."], "in_general": "The cell is strained slightly along each independent direction, its atoms are relaxed, and the elastic constants are read from the stresses, in the ground state's own method and magnetic order. The moduli are Hill's means for a dense polycrystal at 0 K. They say how a perfect crystal gives at first, and nothing of when it yields or breaks. Our DFT code, VASP or ABINIT gives the forces and stresses, and our own scripts fit the constants to them. Outside our DFT code they also relax the atoms, and they correct VASP's stress for its cutoff."}, "notes": ["Our DFT code strained the relaxed crystal, in LDA."], "values": {"bulk_modulus_in_GPa": 249, "shear_modulus_in_GPa": 68, "Young's_modulus_in_GPa": 186}, "structure": {"cell": {"a": 8.756, "c": 4.276}, "sites": [["Ni", "8g", 0.0328, 0.1344, 0.2255], ["Ni", "8g", 0.0764, 0.6121, 0.0091], ["Ni", "8g", 0.1682, 0.7204, 0.4943], ["P", "8g", 0.0485, 0.2148, 0.7296]], "relaxed_in": "LDA", "starting_structure": "a measured one from the Crystallography Open Database"}, "notes_on_the_results": {"notes": ["Elastic constants in GPa (atoms relaxed under strains of about 2%, x along a and y in the plane of a and b): C₁₁ = 318, C₁₂ = 220, C₁₃ = 207, C₃₃ = 336, C₄₄ = 71.1, C₆₆ = 89.2, C₁₆ = −3.5.", "A polycrystal, by Hill's mean: bulk modulus 249 GPa, shear modulus 67.5 GPa, Young's modulus 186 GPa, Poisson's ratio 0.38."]}, "run_times": {"this_calculation": ["Our DFT code, LDA relaxation in a fixed cell for the elastic constants, 4 runs (16 atoms, 14×14×14 k-mesh): from 7.6 min (4 steps) to 21 min (5 steps) on 16 vCPUs, summing to 65 min."]}}